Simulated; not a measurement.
{"formula": "Y3Au2Zn2Si4", "space_group": "Immm", "property": "relaxed structure and formation energy", "method": {"name": "r²SCAN", "program": "our DFT code", "known_error": "On alloys and other crystals with few anions or none in our tests, it missed measured formation enthalpies by 0.05 eV per atom and volumes by 1.5% on average. Its competing phases and elements may have used any of our builds. Put on one zero, their energies agreed within 0.13 meV per atom in nine of ten, but about one magnetic run in fifty ended in another state."}, "notes": ["A learned potential took the relaxation's first steps, and DFT finished it. No distortion of lower symmetry was looked for, except any that an order of spins or orbitals brings, so the crystal may be unstable against one.", "The values with spin–orbit coupling rest on a further run, with no atom moved. All the others leave it out. In our tests on six compounds, our DFT code and VASP differed by 0.01 eV per atom on average in the coupling's effect on the formation energy.", "The hull is built from a list of measured and predicted phases of these elements, in the same method. Most of those were relaxed by a learned potential and then loosely by DFT, which in a few left the potential's cell as it was.", "In our tests the cohesive energies of 22 transition metals missed by 0.4 eV per atom on average, and a compound carries its elements' errors in proportion.", "The states at the Fermi level are averaged over about 0.1 eV.", "A label such as Y1 counts that element's sites, in the structure's order.", "The formation energy is relative to hcp Y (ferromagnetic in r²SCAN, unlike the real metal; the moments lower that metal by about 40 meV per Y atom), fcc Au, hcp Zn and diamond Si.", "Our list of phases has no other structure of this formula, so none was compared."], "values": {"formation_energy_eV_per_atom": -0.722, "energy_above_hull_meV_per_atom": 7, "cohesive_energy_eV_per_atom": 4.43, "band_gap_eV": 0.0, "states_at_fermi_level_per_eV_per_atom": 0.38, "unenhanced_sommerfeld_coefficient_mJ_per_K2_per_mol_of_atoms": 0.89, "density_g_per_cm3": 7.15, "volume_Å3_per_atom": 19.09, "magnetic_order": "none", "formation_energy_with_spin_orbit_eV_per_atom": -0.742, "band_gap_with_spin_orbit_eV": 0.0, "states_at_fermi_level_with_spin_orbit_per_eV_per_atom": 0.38, "dimensions_of_bonding": 3, "is_polar": false, "nearest_neighbours_Å": {"Si–Si": 2.33, "Au–Si": 2.4, "Zn–Si": 2.5, "Y–Au": 3.11, "Y–Si": 3.12}, "neighbours": {"Y1": "4 Au at 3.11 Å and 8 Si at 3.13 Å", "Y2": "6 Si (4 at 3.12 and 2 at 3.19 Å), 4 Au at 3.17 Å and 4 Zn (2 at 3.26 and 2 at 3.34 Å)", "Au": "3 Si (1 at 2.40 and 2 at 2.41 Å) and 6 Y (2 at 3.11 and 4 at 3.17 Å)", "Zn": "4 Si (2 at 2.50 and 2 at 2.53 Å), 4 Zn at 2.91 Å and 4 Y (2 at 3.26 and 2 at 3.34 Å)", "Si1": "1 Si at 2.33 Å, 2 Au at 2.41 Å and 6 Y (4 at 3.13 and 2 at 3.19 Å)", "Si2": "1 Au at 2.40 Å, 4 Zn (2 at 2.50 and 2 at 2.53 Å) and 4 Y at 3.12 Å"}, "lowest_mixture_of_other_formulas": [{"formula": "Y3Au2Si4", "space_group": "C2/m", "share_of_atoms": 0.766, "formation_energy_eV_per_atom": -0.88, "structure_is_from": "OQMD"}, {"formula": "Y2Zn17", "space_group": "R-3m", "share_of_atoms": 0.165, "formation_energy_eV_per_atom": -0.283, "structure_is_from": "the Materials Project"}, {"formula": "AuZn3", "space_group": "Pm-3n", "share_of_atoms": 0.046, "formation_energy_eV_per_atom": -0.18, "structure_is_from": "the Materials Project"}, {"formula": "Si", "share_of_atoms": 0.023}], "energy_above_that_mixture_meV_per_atom": 7}, "structure": {"cell": {"a": 4.046, "b": 4.178, "c": 24.838}, "sites": [["Y", "2a", 0, 0, 0], ["Y", "4j", 0.5, 0, 0.3539], ["Au", "4j", 0.5, 0, 0.0951], ["Zn", "4i", 0, 0, 0.2509], ["Si", "4i", 0, 0, 0.4531], ["Si", "4j", 0.5, 0, 0.1918]], "relaxed_in": "r²SCAN", "before_relaxation": {"source": "a calculated one from the Open Quantum Materials Database", "space_group": "Immm", "cell": {"a": 4.04, "b": 4.195, "c": 25.054}, "sites": [["Y", "2a", 0, 0, 0], ["Y", "4j", 0.5, 0, 0.3538], ["Au", "4j", 0.5, 0, 0.0951], ["Zn", "4i", 0, 0, 0.251], ["Si", "4i", 0, 0, 0.4534], ["Si", "4j", 0.5, 0, 0.1915]]}}, "notes_on_the_results": {"notes": ["No lower state came from starting with parallel or opposed spins."]}, "run_times": {"relaxation_and_ground_state": ["The learned potential PET-MAD, first guess at the structure, which DFT may not use (11 atoms): 12 s on 4 vCPUs (Intel Xeon).", "Our DFT code, r²SCAN single point, 8 runs (11 atoms): from 7 s (144 k-points, light settings) to 24 s (384 k-points) on 4 vCPUs (AMD EPYC), summing to 2.2 min.", "Our DFT code, r²SCAN single point, 4 runs (22 atoms, spin-polarised, light settings): from 13 s to 20 s (both of those: 100 k-points) on 16 vCPUs (AMD EPYC), summing to 64 s.", "Our DFT code, r²SCAN relaxation (11 atoms, 200 k-points, 5 steps): 11 s on 16 vCPUs (AMD EPYC).", "Our DFT code, r²SCAN single point with band energies (11 atoms, 200 k-points, bands at 174 k-points): 8 s on 16 vCPUs (AMD EPYC).", "Our DFT code, r²SCAN single point with density of states (11 atoms, 147 k-points, 1,176-point k-mesh for the density of states): 15 s on 16 vCPUs (AMD EPYC).", "Our DFT code, r²SCAN+SOC single point with density of states (11 atoms, 147 k-points, 1,176-point k-mesh for the density of states): 35 s on 16 vCPUs (AMD EPYC).", "Together these used 45 vCPU-minutes."]}}